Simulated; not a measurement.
{"formula": "Sc2S3", "space_group": "Pnma", "property": "spin–orbit splittings at the band edges", "method": {"name": "r²SCAN with spin–orbit coupling", "program": "dft", "known_error": "In our tests on 11 semiconductors with no atom heavier than tellurium, r²SCAN's split-off energies were typically 5% under the measured ones (in Carrier and Wei, arXiv:cond-mat/0403409), while its gaps are usually too narrow, and its spin splittings have had only one test against measurement (Sakano et al., arXiv:1205.3005)."}, "notes": ["The bands, and so the gap, were made self-consistent with spin–orbit coupling, with no atom moved.", "The crystal has an inversion, which with time reversal keeps every level twofold, so no band's spins are split.", "Coordinates of k are in the reciprocal axes of the conventional cell.", "The remaining notes are on the crystal's structure and ground state.", "The gap in r²SCAN is typically 20 to 30% too narrow, by our tests."], "caution": "The crystal's structure or ground state is in some doubt; see the notes after the results.", "values": {"r²SCAN_gap_without_the_coupling_eV": 1.73, "r²SCAN_gap_with_the_coupling_eV": 1.72, "valence_top_at": "Γ", "conduction_bottom_at": "zone-boundary point k = (0.5, 0, 0.5)", "valence_split_off_energy_eV": 0.083, "valence_spin_splitting_meV": 0, "valence_spin_splitting_coefficient_α_eV_Å": 0, "conduction_spin_splitting_meV": 0, "conduction_spin_splitting_coefficient_α_eV_Å": 0}, "measured": ["Measured on Sc2S3 (Fddd): band gap 2.8 eV.", "Measured on Sc2S3 (Fddd): band gap 2.78 eV."], "structure": {"cell": {"a": 6.731, "b": 9.556, "c": 6.188}, "sites": [["Sc", "4a", 0, 0, 0], ["Sc", "4c", 0.102, 0.25, 0.4535], ["S", "4c", 0.4383, 0.25, 0.6613], ["S", "8d", 0.182, 0.5839, 0.6751]], "relaxed_in": "r²SCAN", "starting_structure": "a calculated one from the Materials Project"}, "ground_state": {"method": "r²SCAN", "program": "dft", "energy_above_hull_meV_per_atom": 93, "magnetic_order": "none"}, "notes_on_the_results": {"notes": ["Without the coupling, the valence edge at Γ has three levels within 129 meV. With it, the second pair of levels there lies 102 meV lower than the first, and the third 169 meV lower. That fits one threefold level which the crystal field has split, with a split-off energy of 83 meV, though the levels' orbitals weren't examined.", "Without the coupling, the conduction edge isn't a threefold level that lies clear of the other bands, so it gets no split-off energy.", "The remaining notes are on the crystal's structure and ground state.", "The crystal lies 93 meV per atom above another structure of this formula, one from the Materials Project in space group Fddd."]}, "run_times": {"this_property": ["r²SCAN+SOC single point with band energies (20 atoms, 24 k-points, with a search for the band edges over many further k-points): 16 s on 16 vCPUs (AMD EPYC)."]}}